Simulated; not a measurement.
{"formula": "TaNi2Te3", "space_group": "P2_1/m", "property": "orbital make-up of the electronic states", "method": {"name": "r²SCAN+rVV10, with Löwdin's projections of the states", "program": "our DFT code", "known_error": "In our tests on 61 crystals, our DFT code and VASP agreed within 0.05 eV on a centre and 1 point on a share nine times in ten, but another choice of orbitals often changes a share by 10 to 60% of itself, and typically moves a centre by 0.1 eV, or by 0.3 for an early metal's d and 0.7 for a metal's p."}, "notes": ["Our DFT code projects the states on free atoms' orbitals, made orthogonal by Löwdin's method, and our own script averages over energy, so counts and shares are approximate.", "A shell's centre is the mean energy of the middle 80% of its filled states, over all its element's atoms, and its marks are the means around their 10% and 90% points. Its count includes its share of the bonds, so a formally empty shell has one too.", "Energies are from the Fermi level, and states are counted down to −12 eV, or −17 for Ta 5d, Te 5s and Te 5p. A shell may have gaps between its marks, so its centre is a mean and needn't be a level. Weight in a distant band can pull a mark far out, and the centre too.", "Densities of states are of both spins, and are converged to about 5%, except beside narrow peaks and in dips. Those at the Fermi level are averaged over about 0.1 eV, so beside a steep edge they take in its tail.", "The rest of the states lies in shells that aren't named, such as most elements' outer s, or in no orbital, as between the atoms. Most metals' empty p shells aren't projected on, so their neighbours' counts and shares take in part of that weight.", "These states are calculated without spin–orbit coupling, which would split Ta 5d and Te 5p."], "structure": {"cell": {"a": 7.618, "b": 3.699, "c": 10.232, "beta": 108.59}, "sites": [["Ni", "2e", 0.0393, 0.25, 0.4325], ["Ni", "2e", 0.5965, 0.25, 0.0918], ["Ta", "2e", 0.2092, 0.25, 0.6995], ["Te", "2e", 0.5779, 0.25, 0.8385], ["Te", "2e", 0.7222, 0.25, 0.4964], ["Te", "2e", 0.948, 0.25, 0.1682]], "relaxed_in": "r²SCAN+rVV10", "starting_structure": "a calculated one from the Materials Project"}, "values": {"filled_shells": {"Ni 3d": {"electrons_per_atom": 8.9, "centre_eV": -1.93, "lower_mark_eV": -3.8, "upper_mark_eV": -0.6}, "Ta 5d": {"electrons_per_atom": 4.1, "centre_eV": -2.86, "lower_mark_eV": null, "upper_mark_eV": -0.6}, "Te 5s": {"electrons_per_atom": 1.8, "centre_eV": -11.65, "lower_mark_eV": -12.6, "upper_mark_eV": -6.8}, "Te 5p": {"electrons_per_atom": 4.3, "centre_eV": -3.48, "lower_mark_eV": -5.6, "upper_mark_eV": -0.9}}, "states_at_the_fermi_level_per_eV_per_atom": 0.38, "mean_states_per_eV_per_atom_in_ranges_from_the_fermi_level": {"−1.5 to 0 eV": 1.12, "−0.3 to 0 eV": 0.71, "0 to 0.3 eV": 0.33, "0 to 1.5 eV": 0.33}, "shares_at_the_fermi_level_percent": {"Ni 3d": 45, "Te 5p": 32, "Ta 5d": 18, "Te 5s": 1, "the rest": 4}, "states_at_the_fermi_level_per_eV_per_atom_of_its_element": {"Ni 3d": 0.5, "Ta 5d": 0.41, "Te 5s": 0.006, "Te 5p": 0.24}}, "ground_state": {"method": "r²SCAN+rVV10", "program": "our DFT code", "energy_above_hull_meV_per_atom": 2, "magnetic_order": "none"}, "notes_on_the_results": {"notes": ["Part of Ta 5d lies far down, among the s bands, which pull its lower mark down to −7.2 eV, so that isn't given as a value.", "Within 1.5 eV of the Fermi level the density of states, per eV and atom and averaged over about 0.1 eV, is highest (1.67) at −1.35 eV. Within 1.5 eV of the Fermi level it is lowest (0.12) at +0.70 eV."]}, "run_times": {"this_property": ["Our DFT code, r²SCAN+rVV10 single point with density of states (12 atoms, 200 k-points, 1,134-point k-mesh for the density of states): 63 s on 16 vCPUs (AMD EPYC)."]}}